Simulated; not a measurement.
{"formula": "BaCuP2O7", "space_group": "P-1", "property": "surface energy and band edges", "of": {"face": "(0 1 0)", "termination": "2 O, with Cu at 0.21 Å beneath it as cut"}, "method": {"name": "r²SCAN on a slab, with HSE06 for the band edges that are marked so", "program": "dft", "known_error": "Magnets with a gap are untested, and on ten faces of other crystals ionisation energies were on average 0.8 eV too low in r²SCAN and 0.4 eV off in HSE06, and up to 1.7 and 1.1 too low."}, "notes": ["The slab was started in the crystal's magnetic order, and no other was tried at the face.", "The moments are sizes, for each element's outermost atoms, however deep those lie. Each is within a sphere whose radius is about 0.4 of its atom's shortest bond, so a change in that bond at the face changes the value by that alone.", "The cut breaks 5.0 Ba–O (2.82 Å) and 5.0 Cu–O (2.34 Å) bonds per nm², for the two new faces together.", "The slab's atoms weren't shaken in DFT, so any distortion that orders the orbitals at the face may have been missed. In our tests with a U on six faces whose ions have a choice of orbitals, shaking lowered two surface energies, by 12 and 23%.", "The slab is bare and stoichiometric. A learned potential (PET-OMat) chose its cut and starting positions, from which r²SCAN relaxed it, with its middle held. A reconstruction may have been missed.", "The remaining notes are on the crystal's structure and ground state.", "r²SCAN can choose the wrong magnetic order, or give one to a crystal that really has none."], "caution": "The crystal's structure or ground state is in some doubt; see the notes after the results.", "structure": {"cell": {"a": 5.225, "b": 7.424, "c": 7.598, "alpha": 103.07, "beta": 91.39, "gamma": 95.76}, "sites": [["Ba", "2i", 0.1943, 0.2764, 0.4267], ["Cu", "2i", 0.18, 0.1441, 0.9017], ["P", "2i", 0.2886, 0.6885, 0.902], ["P", "2i", 0.3108, 0.7662, 0.283], ["O", "2i", 0.0874, 0.888, 0.295], ["O", "2i", 0.0911, 0.8326, 0.9163], ["O", "2i", 0.2183, 0.5234, 0.75], ["O", "2i", 0.274, 0.6205, 0.0898], ["O", "2i", 0.2986, 0.6563, 0.4275], ["O", "2i", 0.4279, 0.1189, 0.711], ["O", "2i", 0.4365, 0.2191, 0.1012]], "relaxed_in": "r²SCAN", "starting_structure": "a measured one from the Crystallography Open Database", "slab": {"atoms": 132, "thickness_A": 21.6, "surface_cell": {"a": 7.6, "b": 10.45, "gamma": 91.4}}}, "values": {"surface_energy_J_per_m2": 0.25, "ionisation_energy_eV": 6.72, "electron_affinity_eV": 4.89, "ionisation_energy_hse06_eV": 7.92, "electron_affinity_hse06_eV": 3.6, "gap_at_face_eV": 1.83, "tensile_surface_stress_averaged_over_directions_N_per_m": 0.4, "outer_atoms_move_out_from_slab_middle_A": {"O": -0.05}, "moment_within_spheres_of_topmost_atoms_μB": {"Cu": 0.7}, "their_moment_within_spheres_in_the_crystal_μB": {"Cu": 0.72}}, "ground_state": {"method": "r²SCAN", "program": "dft", "energy_above_hull_meV_per_atom": 0, "magnetic_order": "antiferromagnetic"}, "notes_on_the_results": {"notes": ["The remaining notes are on the crystal's structure and ground state.", "Without a U, the gap in r²SCAN of a compound with moments on an open d shell can be several times too narrow."]}, "run_times": {"this_property": ["The learned potential PET-OMat, first guess at the structure, which DFT may not use (44 atoms): 10 s on 4 vCPUs (Intel Xeon).", "The learned potential PET-OMat, screening and relaxations of candidate slabs, 4 runs: from 5.0 min (at most 96 atoms, 1 face) to 21 min (at most 200 atoms, 9 faces) on 16 vCPUs, summing to 38 min.", "r²SCAN relaxation in a fixed cell, 8 runs (spin-polarised, cell with vacuum): from 98 s (88 atoms, 6 k-points, 7 steps) to 5.3 min (132 atoms, 4 k-points, 13 steps) on 16 vCPUs (AMD EPYC), summing to 23 min.", "r²SCAN single point, 15 runs (spin-polarised): from 17 s (44 atoms, 24 k-points) to 2.7 min (132 atoms, 9 k-points, cell with vacuum) on 16 vCPUs (AMD EPYC), summing to 18 min.", "r²SCAN single point with band energies, 5 runs (spin-polarised): from 16 s (44 atoms, 12 k-points, bands at 1 k-point) to 5.0 min (132 atoms, 6 k-points, bands at 17 k-points, cell with vacuum) on 16 vCPUs (AMD EPYC), summing to 19 min.", "HSE06 single point with band energies (44 atoms, 12 k-points, bands at 4 k-points, spin-polarised): 1.8 min on 32 vCPUs (AMD EPYC).", "HSE06 single point, 4 runs (88 atoms, 4 k-points, spin-polarised, cell with vacuum): 94 min to 1.7 h each on 32 vCPUs (AMD EPYC), summing to 6.5 h.", "Together these used 236 vCPU-hours.", "These runs were for 4 cuts of its faces together."]}}